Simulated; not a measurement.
{"formula": "CsRbNpBr6", "space_group": "P-31c", "property": "magnetic ground state among collinear orders", "method": {"name": "r²SCAN+rVV10", "program": "dft", "known_error": "On compounds of Ce, Yb and the actinides in our tests, it told rightly whether a magnet has a net moment or is an antiferromagnet in 29 of 41, and gave moments to 30 of 43 that have no magnetic order."}, "notes": ["The moments are spins alone, and a site's is that within a sphere whose radius is about 0.4 of its atom's shortest bond.", "The values with spin–orbit coupling rest on a further run, with no atom moved and the spins started along c. All the others leave it out. A small change in an actinide's spin doesn't show that the coupling matters little.", "A partly filled 5f shell has several states in r²SCAN, and a calculation can end in one that is up to 0.1 eV per atom above the lowest, with another gap and another ranking of the magnetic orders.", "The moments on neptunium are the spins alone, without the orbital moment, which opposes the spin and is usually as large or larger. The real moments on neptunium, and their order, may be quite different, or they may vanish.", "r²SCAN puts the filled 5f levels of neptunium too high and the empty ones too low, so the real gap may be much wider than r²SCAN's, as it was by 1.5 to 2 eV in our tests of three dioxides.", "With spin–orbit coupling a gap in r²SCAN+rVV10 is usually too narrow, so it needn't be nearer the real one than the gap without."], "caution": "Some of these results are doubtful; see the notes after them.", "structure": {"cell": {"a": 8.627, "c": 11.539}, "sites": [["Cs", "2c", "1/3", "2/3", 0.25], ["Rb", "2b", 0, 0, 0], ["Np", "2d", "2/3", "1/3", 0.25], ["Br", "12i", 0.0759, 0.3978, 0.6136]], "relaxed_in": "r²SCAN+rVV10", "starting_structure": "a calculated one from the Alexandria database"}, "values": {"magnetic_order": "ferromagnetic", "kind_of_order_is_decided_in_this_method": false, "net_moment_μB_per_formula_unit": 3.0, "magnetisation_T": 0.094, "site_moments_μB": {"Np": 2.97}, "with_spin_orbit": {"sizes_of_spin_moments_μB": {"Np": 2.82}, "net_spin_moment_μB_per_formula_unit": 2.88}, "without_it_on_the_same_k_points": {"sizes_of_spin_moments_μB": {"Np": 2.97}, "net_spin_moment_μB_per_formula_unit": 3.0}, "list_of_orders": [{"order": "parallel spins", "energy_meV_per_magnetic_atom": 0}, {"order": "spins opposed in 1/3 of the Np–Np pairs at 7.62 Å", "energy_meV_per_magnetic_atom": 0.0}, {"order": "spins opposed in half of the Np–Np pairs at 7.62 Å", "energy_meV_per_magnetic_atom": 0.1}, {"order": "spins opposed in 2/3 of the Np–Np pairs at 7.62 Å", "energy_meV_per_magnetic_atom": 0.1}, {"order": "spins opposed in all of the Np–Np pairs at 7.62 Å", "energy_meV_per_magnetic_atom": 0.2}]}, "ground_state": {"method": "r²SCAN+rVV10", "program": "dft", "energy_above_hull_meV_per_atom": 74}, "notes_on_the_results": {"notes": ["By their coarse meshes of k-points, the list's energies can be several meV off.", "The magnetic order is undecided, since the lowest states are too close to rank with confidence. One of them has opposed spins and no net moment, and the values are for another. The spins lie 7.6 Å or more apart and hardly couple, so they would be paramagnetic at all but the lowest temperatures.", "This is the lowest state found from nine collinear starts. The list's distances and energies, per Np, are from rougher runs with fewer k-points, on the structure relaxed from parallel spins. The gap depends on the order: in r²SCAN+rVV10 and on the same k-points, another state, with opposed spins and no net moment, has a gap that is 0.11 eV wider. The list leaves out the state without moments, which lies at +2514."]}}